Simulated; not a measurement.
{"formula": "Zr4In2BN", "space_group": "P-3m1", "property": "optical response and colour of a metal", "method": {"name": "r²SCAN", "program": "dft", "known_error": "In our tests on 21 metals, its reflectance near 633 nm missed the measured one by 4 percentage points in the median, but by 19 to 28 in copper, TiN and AuAl₂, and in an earlier test by 38 in VN."}, "notes": ["The spectrum is that of independent particles, without local fields or spin–orbit coupling. The free electrons' damping isn't calculated, but taken as 0.1 eV. The transitions between bands are smeared by 0.1 eV, and their lifetimes, which would smooth peaks and dips, are left out.", "A reflectance is a flat surface's at normal incidence, and the colour is that of its mirror reflection in daylight. They and ε are means over polarisations. The film is free-standing and has that mean ε, and the sunlight is AM1.5G. The sphere is far smaller than the wavelength, and a value for a range is a mean over photon energy.", "The lowest plasmon is taken as the first energy at which ε₁ rises through zero with an ε₂ under 2, or under 5 if that zero is sharp. The strongest peak of energy loss can lie far higher."], "structure": {"cell": {"a": 3.392, "c": 14.972}, "sites": [["Zr", "2d", "1/3", "2/3", 0.0869], ["Zr", "2d", "1/3", "2/3", 0.4205], ["In", "2d", "1/3", "2/3", 0.7442], ["B", "1a", 0, 0, 0], ["N", "1b", 0, 0, 0.5]], "relaxed_in": "r²SCAN", "starting_structure": "a calculated one from the Open Quantum Materials Database"}, "values": {"unscreened_plasma_energy_of_free_electrons_eV": 3.33, "least_unscreened_plasma_energy_over_polarisations_eV": 2.03, "polarisation_of_plasmon_and_onset": "across c", "lowest_plasmon_eV": 7.23, "interband_onset_eV": null, "reflectance_percent": {"450 nm": 50, "550 nm": 50, "633 nm": 55, "650 nm": 54}, "permittivity_at_633_nm": {"ε1": 0.97, "ε2": 22}, "interband_ε2": {"0.5 eV": 37, "0.75 eV": 28, "1 eV": 28, "1.25 eV": 30, "1.5 eV": 24, "2 eV": 21, "3 eV": 11, "5 eV": 11}, "colour_CIELAB": {"L*": 77, "a*": 3, "b*": 2, "C*": 4}, "sunlight_absorbed_by_an_opaque_piece_percent": 46, "daylight_through_a_10_nm_film_percent": 26, "width_of_hyperbolic_range_eV": 0.0, "absorption_of_a_small_sphere_in_water_um2_per_um3": {"400 to 700 nm": 16, "700 to 1350 nm": 4.8}, "mean_interband_ε2_from_800_to_2500_nm": 29}, "ground_state": {"method": "r²SCAN", "program": "dft", "energy_above_hull_meV_per_atom": 70, "magnetic_order": "none"}, "notes_on_the_results": {"notes": ["The free electrons' plasma energy is 3.33 eV (3.8 across c and 2.0 along c). The plasmon is given for light polarised across c, where the crystal conducts best. That polarisation's ε₁ first rises through zero at 0.84 eV, but with an ε₂ of 32 that is too damped to count as a plasmon. The lowest zero that is sharp, or has little loss, is the plasmon at 7.23 eV. By axis, the lowest plasmons are: 7.23 eV (a zero at 0.84 eV is too damped) across c and none under 8 eV (a zero at 0.46 eV is too damped) along c.", "Up to 8 eV, the mean ε₂ of the transitions between bands has a local peak of 6.6 at 7.6 eV. For light polarised across c, the ε₂ of the transitions between bands is already over 1 at 0.3 eV, the lowest energy that is looked at, so no onset is given. A clear window, in which it stays under 1 just above the plasmon, is looked for only where the plasmon lies under 5 eV.", "At 633 nm, by axis, ε is −1.7 + 21i across c and 6.3 + 23i along c. Depending on the polarisation, it reflects 56% across c and 53% along c, a contrast of 3 points.", "The absorption of a small sphere of it in water has no strong, clear peak between 0.5 and 5 eV, but rises to 47 μm² per μm³ by 5 eV. The sphere's plasmon needs ε₁ near −3.5 and a small ε₂.", "From 3.65 eV to 4.78 eV, ε₁ is negative for one polarisation and positive for another, and that is the widest of several such stretches. But to count as hyperbolic it has to be larger in size than ε₂ in both, and no such range is 0.05 eV wide. Within that stretch it comes nearest at 4.16 eV, where ε is −1.1 + 9.5i across c and 3.0 + 9.5i along c."]}, "run_times": {"this_property": ["r²SCAN single point with independent-particle optics (8 atoms, 441 k-points, 107 bands, k·p interpolation between the k-points): 53 s on 4 vCPUs (Intel Xeon)."]}}